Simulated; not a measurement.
{"formula": "MnFe5", "space_group": "Amm2", "property": "magnetic ground state among collinear orders", "method": {"name": "r²SCAN", "program": "dft", "known_error": "On metals of V to Ni other than oxides and halides in our tests, it told rightly whether a magnet has a net moment or is an antiferromagnet in 82 of 96, made strong magnets' net moments 14% too large on average, and gave moments to 13 of 22 that have no magnetic order. Its competing phases and elements may have used one too. Put on one zero, their energies agreed within 0.13 meV per atom in nine of ten, but about one magnetic run in fifty ended in another state."}, "notes": ["The moments are spins alone, and a site's is that within a sphere whose radius is about 0.4 of its atom's shortest bond.", "A label such as Fe1 counts that element's sites, in the structure's order.", "Moments that are too large can reverse the polarisation's sign, as they do in iron.", "r²SCAN puts the magnetic metals Cr, Fe and Co too low in energy beside many of their compounds, so one that has been made can seem unstable, most of all where that element is among its competing phases.", "In our tests r²SCAN made most magnetic metals' net moments too large, a few by over half. A weak moment can be several times too large, and even a large one may not be real."], "caution": "Some of these results are doubtful; see the notes after them.", "values": {"magnetic_order": "ferromagnetic", "kind_of_order_is_decided_in_this_method": true, "net_moment_μB_per_formula_unit": 17.73, "magnetisation_T": 2.73, "site_moments_μB": {"Mn": 3.54, "Fe1": 2.92, "Fe2": 2.94, "Fe3": 2.94, "Fe4": 2.91, "Fe5": 2.95}, "spin_polarisation_at_fermi_level_percent": -61, "list_of_orders": [{"order": "parallel spins", "energy_meV_per_magnetic_atom": 0}, {"order": "spins opposed in none of the Mn–Mn pairs at 2.46 Å, none of the Fe3–Mn pairs at 2.55 Å, none of the Fe1–Fe2 pairs at 2.65 Å, none of the Fe3–Fe5 pairs at 2.66 Å and all of the Fe1–Mn pairs at 2.67 Å", "energy_meV_per_magnetic_atom": 35}, {"order": "Fe opposed to Mn (spins opposed in none of the Mn–Mn pairs at 2.46 Å, all of the Fe3–Mn pairs at 2.55 Å, none of the Fe1–Fe2 pairs at 2.65 Å, none of the Fe3–Fe5 pairs at 2.66 Å and all of the Fe1–Mn pairs at 2.67 Å)", "energy_meV_per_magnetic_atom": 51}, {"order": "spins opposed in all of the Mn–Mn pairs at 2.46 Å, none of the Fe3–Mn pairs at 2.55 Å, half of the Fe1–Fe2 pairs at 2.65 Å, half of the Fe3–Fe5 pairs at 2.66 Å and half of the Fe1–Mn pairs at 2.67 Å", "energy_meV_per_magnetic_atom": 271}]}, "structure": {"cell": {"a": 4.294, "b": 2.462, "c": 14.309}, "sites": [["Mn", "2a", 0, 0, 0], ["Fe", "2a", 0, 0, 0.3348], ["Fe", "2a", 0, 0, 0.6704], ["Fe", "2b", 0.5, 0, 0.0959], ["Fe", "2b", 0.5, 0, 0.4254], ["Fe", "2b", 0.5, 0, 0.7607]], "relaxed_in": "r²SCAN", "starting_structure": "a calculated one from the Alexandria database"}, "ground_state": {"method": "r²SCAN", "program": "dft", "energy_above_hull_meV_per_atom": 150}, "notes_on_the_results": {"notes": ["By their coarse meshes of k-points, the list's energies can be several meV off.", "The polarisation is averaged over about 0.1 eV, and is negative since it favours the minority spin.", "This is the lowest state found from 52 collinear starts. The list's distances and energies, per Mn or Fe atom, are from rougher runs with fewer k-points, on the structure relaxed from parallel spins. With the two compared states relaxed and with the full k-points, the best other state lies 25 meV per Mn or Fe atom higher. The list leaves out further states, from +53 up."]}}